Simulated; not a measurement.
{"formula": "Mg3PtO2(BO3)2", "space_group": "C2/m", "property": "large polarons", "method": {"name": "r²SCAN, by Fröhlich's model and Feynman's solution of it, from the band masses, the Born charges and the vibrations at Γ", "program": "dft", "known_error": "In our tests on six simple semiconductors and halides, the electrons' coupling lay within 20% of the value that follows from measurements in five (listed by Devreese, arXiv:cond-mat/0004497) and was half of it in CuCl (whose measured phonon we took from memory), and holes, edges of d or f bands and compounds of Pb, Bi or Po weren't tested."}, "notes": ["Spin–orbit coupling is left out. Where an edge is made of the levels of Pt, other than s levels, it can change that carrier's mass severalfold, and the other values change with the mass.", "Masses are in electron masses, at the polar phonons' energy from each band edge, and α is the Fröhlich coupling. The model leaves out short-range forces, which can trap a carrier whatever its α.", "Here k is in the reciprocal vectors of the cell that is given.", "The remaining notes are on the crystal's structure and ground state.", "In our tests on compounds of Rh, Ir, Pd, Pt or Au with oxygen or a halogen, the gap in r²SCAN was typically 30 to 50% narrower than HSE06's, which may itself be too wide."], "structure": {"cell": {"a": 16.818, "b": 3.118, "c": 5.214, "beta": 90.37}, "sites": [["Mg", "2a", 0, 0, 0], ["Mg", "4i", 0.185, 0, 0.3338], ["Pt", "2d", 0, 0.5, 0.5], ["B", "4i", 0.3503, 0, 0.1572], ["O", "4i", 0.0589, 0, 0.342], ["O", "4i", 0.3088, 0, 0.38], ["O", "4i", 0.3223, 0, 0.9164], ["O", "4i", 0.4363, 0, 0.1704]], "relaxed_in": "r²SCAN", "starting_structure": "a calculated one from the Open Quantum Materials Database"}, "values": {"electron_frohlich_coupling": 5.94, "electron_polaron_binding_meV": null, "electron_polaron_mass_m_e": null, "hole_frohlich_coupling": null, "hole_polaron_binding_meV": null, "hole_polaron_mass_m_e": null, "mean_longitudinal_polar_phonon_meV": 77}, "ground_state": {"method": "r²SCAN", "program": "dft", "energy_above_hull_meV_per_atom": 0, "magnetic_order": "none"}, "notes_on_the_results": {"notes": ["ε∞ is 3.87 and ε₀ is 8.02, and 1/ε∞ − 1/ε₀, as a mean over directions, is 0.135. The longitudinal polar modes that screen most lie between 47 and 151 meV. One mean stands for them only roughly.", "Electrons, at a point near k = (0.09, 0.37, 0.04): the conductivity mass is 9.2, and α uses ⟨√m⟩² = 9.8. Summed over the polar modes, α is 5.94, and with a mean phonon of 78 meV the length √(ħ/2mω) is 2.2 Å. The polaron is bound by 521 meV, and its mass is 130. With the band's anisotropy, the coupling adds to the polaron's mass, to first order, as α = 8.86 would in a round band. By direction and band, the masses run from about 2.1 to 55 or more, so one mass stands for them only roughly. The polaron's binding and mass count as no value, since so strongly coupled a carrier may well trap itself and hop, which a large polaron's model doesn't describe. Many carriers would lie further from the edge than the band was followed, so the conductivity mass and the polaron's mass are rough.", "Holes, at a point near k = (0, 0.51, 0): the conductivity mass is 2.8, and α uses ⟨√m⟩² = 3.7. Summed over the polar modes, α is 3.70, and with a mean phonon of 78 meV the length √(ħ/2mω) is 3.6 Å. The polaron is bound by 303 meV, and its mass is 10. With the band's anisotropy, the coupling adds to the polaron's mass, to first order, as α = 5.11 would in a round band. By direction and band, the masses run from about 1.7 to 74 or more, so one mass stands for them only roughly. So heavy a carrier, with so short a length, may really be a small polaron, which this model doesn't describe. The band is no ellipsoid, and by a rough estimate its warping could change the polaron's mass by over a fifth. Another valley at a point near k = (0.75, 0, 0.42), 0.09 eV further from the gap, is left out. None of these numbers for the holes counts as a value, since in some directions their band turns back short of the energy at which its mass is fitted, so that the fitted masses jump from one direction to the next.", "Each band within 0.12 eV of an edge is calculated out to 0.4 Å⁻¹ from it, and interpolated smoothly between the calculated directions. The conductivity mass is from the carriers' mean squared speed in those bands, by Boltzmann's weights. Their kT is set to two fifths of the phonons' energy, so that a parabolic band's current would be carried at that energy.", "For the coupling and the range of masses, a band is taken as a parabola in each direction, which understates α and the polaron's mass where it flattens further out. Where it doesn't reach the phonons' energy, the parabola is fitted where it comes nearest to that, and is rough. In the coupling, a split-off band counts by its Boltzmann factor at 300 K, or is left out if it's over 0.04 eV away and flat in some direction. A polaron's mass is the conductivity mass times the factor that Feynman's whole solution gives for the ellipsoid that best fits its band."]}, "run_times": {"this_property": ["r²SCAN DFPT Γ-point phonons, permittivity and Born charges with their ground state (14 atoms, 135 k-points, further k-points of its own for the field's response): 37 s on 16 vCPUs (AMD EPYC).", "r²SCAN single point with band energies, 2 runs (14 atoms, 60 k-points): 5 s (bands at 197 k-points) and 11 s (bands at 392 k-points) on 16 vCPUs (AMD EPYC).", "r²SCAN single point with band energies, 4 runs (14 atoms, 60 k-points): from 6 s (bands at 16 k-points) to 9 s (bands at 31 k-points) on 4 vCPUs (AMD EPYC), summing to 32 s.", "Together these used 16 vCPU-minutes."]}}